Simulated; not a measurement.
{"formula": "LaTe", "space_group": "P6_3/mmc", "property": "band gap", "method": {"name": "HSE06, without phonons or spin–orbit coupling", "program": "dft", "known_error": "In our tests HSE06 closed several narrow gaps, of up to 0.3 eV, and an optical one of 0.75 eV. A zero can also be false where the real crystal has a lower symmetry."}, "notes": ["The calculation keeps the crystal's symmetry, so it could miss a gap that needs orbitals or charges to order, or atoms to pair."], "structure": {"cell": {"a": 4.458, "c": 8.017}, "sites": [["La", "2a", 0, 0, 0], ["Te", "2c", "1/3", "2/3", 0.25]], "relaxed_in": "r²SCAN+rVV10", "starting_structure": "a calculated one from the Alexandria database"}, "values": {"band_gap_eV": 0.0, "band_gap_with_spin_orbit_eV": null}, "measured": ["Measured on LaTe (NaCl type, Fm-3m): band gap 0 eV (a metal, no gap)."], "ground_state": {"method": "r²SCAN+rVV10", "program": "dft", "energy_above_hull_meV_per_atom": 85, "band_gap_eV": 0.0, "band_gap_with_spin_orbit_eV": 0.0, "magnetic_order": "none"}, "notes_on_the_results": {"notes": ["HSE06 with spin–orbit coupling wasn't run, since so plain a metal would have no gap with it either.", "The remaining notes are on the crystal's structure and ground state.", "The crystal lies 85 meV per atom above another structure of this formula, a measured one (COD 4344351) in space group Fm-3m."]}, "run_times": {"this_property": ["HSE06 single point with band energies (4 atoms, 144 k-points, bands at 5 k-points): 24 s on 16 vCPUs (Intel Xeon)."]}}